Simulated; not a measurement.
{"formula": "Ac2Ga2S", "space_group": "R-3m", "property": "electric field gradients and quadrupole couplings", "method": {"name": "r²SCAN+rVV10", "program": "dft", "known_error": "In our tests on 74 crystals, 83 quadrupole couplings of various elements lay typically 10% from the measured ones, and within 25% four times in five, though small ones can be far off."}, "notes": ["The gradients are for atoms at rest. Vzz is the tensor's principal value of largest size. A coupling is the size of eQVzz/h, for the isotope's tabulated quadrupole moment Q (Stone, IAEA, INDC(NDS)-0833, 2021).", "We haven't compared a gradient at Ac with measurement, so the known error doesn't cover it.", "The values leave out spin–orbit coupling."], "caution": "Some of these results are doubtful; see the notes after them.", "structure": {"cell": {"a": 4.34, "c": 24.772}, "sites": [["Ac", "6c", 0, 0, 0.4073], ["Ga", "6c", 0, 0, 0.1753], ["S", "3a", 0, 0, 0]], "relaxed_in": "r²SCAN+rVV10", "starting_structure": "a guess, made by putting other elements into another crystal's structure, and relaxing or resizing it with learned potentials"}, "values": {"sites": {"Ac": {"Vzz_1e21_V_per_m2": 6.02, "asymmetry": 0.0}, "Ga": {"Vzz_1e21_V_per_m2": -1.82, "asymmetry": 0.0, "Vzz_axis": "along c", "isotope": "69Ga", "quadrupole_coupling_size_MHz": 7.53, "highest_NQR_line_MHz": 3.76}, "S": {"Vzz_1e21_V_per_m2": -1.0, "asymmetry": 0.0, "isotope": "33S", "quadrupole_coupling_size_MHz": 1.68, "highest_NQR_line_MHz": 0.841}}}, "ground_state": {"method": "r²SCAN+rVV10", "program": "dft", "energy_above_hull_meV_per_atom": 0, "magnetic_order": "none"}, "notes_on_the_results": {"notes": ["By Löwdin's projections, Ga's p orbital along the axis of Vzz holds 0.84 electrons, and the two across it 0.72 each on average. These counts move charge from anions to cations, so they compare only between sites with like neighbours, and to about 0.03 electron. In our tests an imbalance of under 0.2 electron followed the gradient poorly.", "At Ac and S, a coarser mesh of k-points may change the gradient by up to a quarter, or by 0.04 × 10²¹ V/m² where it is small."]}, "run_times": {"this_property": ["r²SCAN+rVV10 single point with electric field gradients (5 atoms, 3,200 k-points): 9 s on 16 vCPUs (AMD EPYC).", "r²SCAN+rVV10 single point with electric field gradients (5 atoms, 1,350 k-points): 12 s on 4 vCPUs (AMD EPYC).", "r²SCAN+rVV10 single point (5 atoms, 722 k-points): 11 s on 4 vCPUs (AMD EPYC).", "Together these used 3.9 vCPU-minutes."]}}